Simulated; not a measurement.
{"molecule": "CrOCl2", "what": "The cross section and rate for the ionisation of dichlorooxochromium by electrons, with its polarisability, in the gas", "formula": "Cl2CrO", "about": "Each species is calculated as one molecule in vacuum, in its lowest form found. Molecules are chosen to fill series, and some have never been made.", "series": ["The ions of MOCl2, in the gas", "The ions of Cr(O)X2, in the gas", "The ions of CrOₙCl2, in the gas", "The ions of CrOClₙ, in the gas"], "method": {"structure": "The lowest form found of the neutral, a triplet, from starts that the learned potential OrbMol-v2 proposed. It was relaxed in ωB97X-D3(BJ), in PySCF.", "cross_section": "The binary-encounter-Bethe (BEB) model of Kim and Rudd (Phys. Rev. A 50, 3954), a formula with no fitted constant, on the binding and kinetic energies of Hartree–Fock orbitals from PySCF 2.15.1. Those are in def2-TZVP. The level with the largest share (76%) of the orbital that ωB97X-D3(BJ)'s ion lacks is moved to ωB97M-V's vertical ionisation energy, as is any that lies above that, and the others keep Hartree–Fock's energies, which are often too deep. The rates depend strongly on those levels, so they're rougher than the peak. It's the total over all the ions that a collision gives, but leaves out excitation followed by autoionisation. Orbitals of like energies are listed together. Atoms beyond Ne have that basis uncontracted, and SBKJC core potentials, after Huo and Kim (Chem. Phys. Lett. 319, 576). Ionisation from those cores is left out.", "on_G₀W₀'s_levels": "The same sum, on ωB97X-D3(BJ)'s orbitals in that basis, with their binding energies from PySCF's G₀W₀ (density-fitted, by analytic continuation), and with no level moved. Each estimates a band of the photoelectron spectrum, without spin–orbit coupling, though beyond about 20 eV a real band often breaks up into satellites. Levels that DFT puts deeper than 40 eV only keep DFT's energies, and are marked so. A level's make-up is Löwdin's, in the free atoms' orbitals. Each spin has levels of its own, which only roughly stand for the ion's multiplets.", "dipole_and_polarisability": "ωB97M-V without its VV10 term, in PySCF, with all electrons in x2c-TZVPPall and diffuse functions. The polarisability is the electronic part alone, from the dipole in small static fields."}, "checks_against_measurements": ["On 1 measured peak cross section of a transition metal's compound, BEB on Hartree–Fock's levels is off by 0.30 Å² (2.0%), but that is too few to judge. BEB on G₀W₀'s levels is off by 9.7%.", "The rates, and the cross sections away from the peak, aren't checked.", "On 23 measured first photoelectron bands of transition metals' compounds (mostly closed shells), G₀W₀ is off by a mean of 0.25 eV (2.6%) and at most 0.7 eV, which passes the limit of 5% that was set beforehand. Their deeper levels aren't checked.", "On 16 measured polarisabilities (of hydrides, halides, three metallocenes and OsO4), ωB97M-V is off by a mean of 0.31 Å³ (3.6%), which passes the limit of 6% that was set beforehand, as do its trends. It had no case like this one, so this counts as unchecked."], "doubts": ["Some of these results are doubtful; see the notes after them."], "vertical_ionisation_energy_eV": {"ωB97M-V": 10.96, "PBE0-D3(BJ)": 10.72, "r²SCAN-D4": 10.19, "B2GP-PLYP-D3(BJ)": 11.36, "CCSD(T)": 10.79}, "Hartree–Fock_orbitals_[binding_eV,kinetic_eV,electrons]": [[12.2, 36.0, 1, "moved to the ionisation energy"], [12.4, 24.8, 2], [12.9, 23.5, 3], [12.9, 30.0, 1], [13.2, 22.9, 1], [13.8, 36.8, 1], [13.9, 31.1, 2], [14.5, 26.6, 1], [16.9, 63.4, 1], [17.4, 90.8, 1], [18.1, 128.7, 2], [18.3, 144.6, 1], [18.6, 65.1, 1], [19.0, 78.7, 1], [20.4, 67.7, 1], [29.2, 16.1, 4], [34.5, 85.2, 1], [39.0, 90.9, 1], [59.0, 83.8, 1], [61.0, 83.3, 1], [63.5, 81.3, 1], [69.0, 84.0, 2], [70.8, 85.0, 1], [97.1, 45.8, 1], [104.0, 46.1, 1], [563.0, 794.5, 2]], "BEB_cross_section_Å²": {"12 eV": 0.0515, "15 eV": 0.978, "20 eV": 3.2, "30 eV": 6.37, "50 eV": 9.12, "70 eV": 9.79, "100 eV": 9.7, "200 eV": 7.95, "500 eV": 4.83, "1000 eV": 2.98}, "its_peak": {"eV": 80, "Å²": 9.85}, "BEB_rate_coefficient_for_Maxwellian_electrons_m³_per_s": {"kT = 2 eV": {"value": 1.3e-16, "with_the_methods'_highest_and_lowest_ionisation_energies": [1.2e-16, 1.4e-16]}, "kT = 3 eV": {"value": 1.4e-15, "with_the_methods'_highest_and_lowest_ionisation_energies": [1.3e-15, 1.5e-15]}, "kT = 5 eV": {"value": 1.1e-14, "with_the_methods'_highest_and_lowest_ionisation_energies": [1.1e-14, 1.1e-14]}, "kT = 10 eV": {"value": 6.3e-14, "with_the_methods'_highest_and_lowest_ionisation_energies": [6.2e-14, 6.4e-14]}}, "on_G₀W₀'s_levels": {"G₀W₀_levels_[binding_eV,kinetic_eV,electrons,make-up]": [[11.0, 68.3, 1, "78% Cl 3p, 20% Cr 3d"], [11.6, 79.9, 1, "43% Cl 3p, 36% Cr 3d"], [11.9, 27.2, 2, "93% Cl 3p"], [12.5, 24.0, 2, "94% Cl 3p"], [12.5, 26.5, 2, "89% Cl 3p"], [12.6, 41.7, 1, "79% Cl 3p"], [13.1, 34.2, 2, "79% Cl 3p"], [13.5, 110.4, 1, "76% Cr 3d, 22% Cl 3p"], [13.8, 30.3, 1, "84% Cl 3p"], [14.2, 73.5, 1, "51% Cl 3p, 42% Cr 3d"], [14.9, 80.1, 1, "59% O 2p, 38% Cr 3d"], [15.1, 71.5, 3, "61% O 2p, 30% Cr 3d"], [15.3, 85.7, 1, "67% O 2p, 22% Cr 3d"], [15.5, 97.0, 1, "52% O 2p, 34% Cr 3d"], [25.1, 16.5, 4, "91% Cl 3s"], [29.8, 88.5, 1, "83% O 2s"], [30.5, 89.5, 1, "85% O 2s"], [54.7, 83.5, 2, "100% Cr 3p", "DFT's"], [58.0, 83.6, 3, "98% Cr 3p", "DFT's"], [58.7, 82.6, 1, "96% Cr 3p", "DFT's"], [85.7, 45.6, 1, "97% Cr 3s", "DFT's"], [88.4, 45.9, 1, "98% Cr 3s", "DFT's"], [525.7, 793.8, 2, "100% O 1s", "DFT's"]], "BEB_cross_section_Å²": {"12 eV": 0.0481, "15 eV": 1.23, "20 eV": 3.84, "30 eV": 7.33, "50 eV": 10.3, "70 eV": 11.1, "100 eV": 11.0, "200 eV": 9.05, "500 eV": 5.5, "1000 eV": 3.38}, "its_peak": {"eV": 80, "Å²": 11.2}, "BEB_rate_coefficient_for_Maxwellian_electrons_m³_per_s": {"kT = 2 eV": 1.6e-16, "kT = 3 eV": 1.7e-15, "kT = 5 eV": 1.3e-14, "kT = 10 eV": 7.2e-14}, "agreement": "Its first level, at 10.98 eV, is within 1% of ωB97M-V's vertical ionisation energy. Its peak is 13% above that on Hartree–Fock's levels, and its rate at kT = 3 eV is 23% above theirs."}, "in_ωB97M-V": {"dipole_moment_D": 0.57, "mean_polarisability_Å³": 9.45}, "atoms_in_ωB97X-D3(BJ)_Å": "Cr 0.000 0.000 0.000; O 0.270 0.857 -1.226; Cl 1.534 -0.306 1.458; Cl -1.917 -0.906 0.274", "notes_on_the_results": {"doubts": ["In the reference determinant of B2GP-PLYP-D3(BJ), CrOCl2 is a mixture of spins (⟨S²⟩ is 2.37, against 2.00 for a pure triplet), which makes B2GP-PLYP-D3(BJ) less sure.", "In ωB97M-V, CrOCl2⁺ at the neutral's structure is a mixture of spins (⟨S²⟩ is 1.06, against 0.75 for a pure doublet), and no energy is corrected for that."]}, "run_times": ["ωB97X-D3(BJ) relaxations of a neutral species, with its vibrations, and its single points in four functionals and with spin–orbit coupling, and its ions at that structure, its Hartree–Fock orbitals and its dipole in small fields, in PySCF (4 atoms): 692 s on 4 vCPUs (AMD EPYC).", "ωB97X-D3(BJ) single points of a neutral and its cation, with the neutral's Hartree–Fock orbitals and G0W0 levels, in PySCF (4 atoms): 72 s on 4 vCPUs (AMD EPYC)."]}